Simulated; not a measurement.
{"formula": "Ce3Si2S8Br", "space_group": "C2/c", "property": "surface energy and band edges", "of": {"face": "(1 1 0)", "termination": "half a plane of Br, with Ce at 0.47 Å beneath it as cut"}, "method": {"name": "r²SCAN on a slab", "program": "dft", "known_error": "Magnets with a gap are untested, and on ten faces of other crystals ionisation energies were on average 0.8 eV too low in r²SCAN and 0.4 eV off in HSE06, and up to 1.7 and 1.1 too low."}, "notes": ["The slab was started in the crystal's magnetic order, and no other was tried at the face.", "Its f electrons can settle in other orbitals than the crystal's, which isn't checked directly. In our tests that moved a metal's surface energy by about 0.1 J/m², and made an oxide's far too high.", "The band edges are the crystal's own, and leave out the face's states in the gap.", "The moments are sizes, for each element's outermost atoms, however deep those lie. Each is within a sphere whose radius is about 0.4 of its atom's shortest bond, so a change in that bond at the face changes the value by that alone.", "The cut leaves half of one plane on each side, and a face that ends in a whole plane can have very different values.", "The cut breaks 8.3 Ce–S (2.93 to 3.04 Å) and 4.1 Ce–Br (3.08 to 3.38 Å) bonds per nm², for the two new faces together.", "The slab's atoms weren't shaken in DFT, so any distortion that orders the orbitals at the face may have been missed. In our tests with a U on six faces whose ions have a choice of orbitals, shaking lowered two surface energies, by 12 and 23%.", "The slab is bare and stoichiometric. A learned potential (PET-OMat) chose its cut and starting positions, from which r²SCAN relaxed it, with its middle held. A reconstruction may have been missed.", "The remaining notes are on the crystal's structure and ground state.", "r²SCAN leaves the 4f electron of trivalent Ce at the Fermi level, which can make an insulator a metal. A partly filled 4f shell has several states in r²SCAN, and a calculation can end in one that is up to 0.1 eV per atom above the lowest.", "r²SCAN can choose the wrong magnetic order, or give one to a crystal that really has none."], "caution": "Some of these results are doubtful; see the notes after them.", "structure": {"cell": {"a": 15.817, "b": 7.783, "c": 11.015, "beta": 97.07}, "sites": [["Ce", "4e", 0, 0.1093, 0.25], ["Ce", "8f", 0.1953, 0.3778, 0.6845], ["Si", "8f", 0.1603, 0.0334, 0.0307], ["S", "8f", 0.067, 0.1549, 0.5506], ["S", "8f", 0.1457, 0.2473, 0.1434], ["S", "8f", 0.1489, 0.0924, 0.8421], ["S", "8f", 0.2167, 0.4288, 0.4151], ["Br", "4e", 0, 0.5055, 0.25]], "relaxed_in": "r²SCAN", "starting_structure": "a measured one from the Crystallography Open Database", "slab": {"atoms": 84, "thickness_A": 20.9, "surface_cell": {"a": 8.81, "b": 11.01, "gamma": 96.3}}}, "values": {"surface_energy_J_per_m2": 0.43, "ionisation_energy_eV": 5.32, "electron_affinity_eV": 4.35, "gap_at_face_eV": 0.44, "filled_surface_states_above_valence_top_eV": 0.53, "tensile_surface_stress_averaged_over_directions_N_per_m": -0.1, "outer_atoms_move_out_from_slab_middle_A": {"Br": 0.44}, "moment_within_spheres_of_topmost_atoms_μB": {"Ce": 1.0}, "their_moment_within_spheres_in_the_crystal_μB": {"Ce": 0.99}}, "ground_state": {"method": "r²SCAN", "program": "dft", "energy_above_hull_meV_per_atom": 0, "magnetic_order": "ferrimagnetic", "kind_of_order_is_decided_in_this_method": false}, "notes_on_the_results": {"notes": ["Those differ slightly, which adds to the error of any difference between the runs, and can by itself fail a check.", "Relaxing moves Br atoms by up to 2.1 Å, so the values are of a face that has rearranged, and may no longer end as it was cut.", "A calculation of the band edges in HSE06 failed.", "Another cut of this face, which the learned potential puts about as low or lower, wasn't calculated to the end or failed a check.", "The remaining notes are on the crystal's structure and ground state.", "The magnetic order is undecided, since the lowest states are too close to rank with confidence.", "Beside the open 4f shell of trivalent Ce, the gap in r²SCAN usually opens at the 4f levels, and one of this size was typically a third of HSE06's in our tests."]}, "run_times": {"this_property": ["The learned potential PET-OMat, first guess at the structure, which DFT may not use (28 atoms): 9 s on 4 vCPUs (AMD EPYC).", "The learned potential PET-OMat, screening and relaxations of candidate slabs, 4 runs: from 47 s (at most 96 atoms, 1 face) to 5.4 min (at most 96 atoms, 12 faces) on 16 vCPUs, summing to 10 min.", "r²SCAN relaxation in a fixed cell, 6 runs (spin-polarised, cell with vacuum): from 3.3 min (28 atoms, 9 k-points, 7 steps) to 16 min (84 atoms, 6 k-points, 12 steps) on 16 vCPUs (Intel Xeon), summing to 51 min.", "r²SCAN single point, 13 runs (spin-polarised): from 60 s (28 atoms, 6 k-points, cell with vacuum) to 29 min (84 atoms, 12 k-points, cell with vacuum) on 16 vCPUs (Intel Xeon), summing to 2.3 h.", "r²SCAN single point (84 atoms, 35 k-points, spin-polarised, cell with vacuum): 47 min on 32 vCPUs (Intel Xeon).", "r²SCAN single point with band energies, 3 runs (spin-polarised, cell with vacuum): from 8.8 min to 18 min (both of those: 84 atoms, 12 k-points, bands at 17 k-points) on 16 vCPUs, summing to 38 min.", "HSE06 single point with band energies (28 atoms, 15 k-points, bands at 4 k-points, spin-polarised): 32 min on 32 vCPUs (Intel Xeon).", "r²SCAN single point with band energies, 2 runs (28 atoms, bands at 1 k-point, spin-polarised): 7.2 min (15 k-points) and 12 min (30 k-points) on 16 vCPUs (Intel Xeon).", "HSE06 single point, with its SCF unconverged, 4 runs (56 atoms, spin-polarised, cell with vacuum): from 30 min (4 k-points) to 56 min (6 k-points) on 32 vCPUs (Intel Xeon), summing to 2.6 h.", "HSE06 single point, with its SCF unconverged, 2 runs (28 atoms, 6 k-points, spin-polarised, cell with vacuum): 3.5 to 11 min each on 16 vCPUs.", "r²SCAN single point, with its SCF unconverged (28 atoms, 4×4×4 k-mesh, spin-polarised): 11 min on 16 vCPUs (Intel Xeon).", "r²SCAN single point (28 atoms, 4×4×4 k-mesh, spin-polarised): 21 min on 16 vCPUs (Intel Xeon).", "Together these used 208 vCPU-hours.", "These runs were for 4 cuts of its faces together."]}}